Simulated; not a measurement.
{"formula": "YbIn2O(BO3)2", "space_group": "C2", "property": "relaxed structure and formation energy", "method": {"name": "r²SCAN", "program": "dft", "known_error": "On oxides and halides in our tests, it missed measured formation enthalpies by 0.07 eV per atom and volumes by 1% on average. Its competing phases and elements may have used any of our builds. Put on one zero, their energies agreed within 0.13 meV per atom in nine of ten, but about one magnetic run in fifty ended in another state."}, "notes": ["A learned potential took the relaxation's first steps, and DFT finished it. No distortion of lower symmetry was looked for, except any that an order of spins or orbitals brings, so the crystal may be unstable against one.", "The values with spin–orbit coupling rest on a further run, with no atom moved and the spins started along c. All the others leave it out.", "The hull is built from a list of measured and predicted phases of these elements, in the same method. Most of those were relaxed by a learned potential and then loosely by DFT, which in a few left the potential's cell as it was.", "The states at the Fermi level are averaged over about 0.1 eV.", "A label such as O1 counts that element's sites, in the structure's order.", "Our list of phases has no other structure of this formula, so none was compared.", "r²SCAN binds trivalent Yb too weakly, by about 0.6 eV for each Yb atom beyond its usual error, and divalent YbCl₂ by 0.4, in our tests against measurement. It also puts Yb's filled 4f levels too high, which narrows the gap of a compound of divalent Yb or closes it.", "r²SCAN can give a metal moments that are too large, or that the real one lacks, and can choose the wrong order."], "caution": "Some of these results are doubtful; see the notes after them.", "structure": {"cell": {"a": 8.394, "b": 4.93, "c": 9.333, "beta": 115.41}, "sites": [["Yb", "2a", 0, 0, 0], ["In", "4c", 0.0137, 0.4729, 0.6981], ["B", "4c", 0.2238, 0.9874, 0.8218], ["O", "2b", 0, 0.3025, 0.5], ["O", "4c", 0.0657, 0.862, 0.7921], ["O", "4c", 0.14, 0.3431, 0.1848], ["O", "4c", 0.2394, 0.2562, 0.8667]], "relaxed_in": "r²SCAN", "before_relaxation": {"source": "a calculated one from the Alexandria database", "space_group": "R32", "cell": {"a": 5.049, "c": 26.254}, "sites": [["Yb", "3a", 0, 0, 0], ["In", "6c", 0, 0, 0.4253], ["B", "6c", 0, 0, 0.2751], ["O", "3b", 0, 0, 0.5], ["O", "18f", 0.0138, 0.7329, 0.7239]]}}, "values": {"formation_energy_eV_per_atom": -2.334, "energy_above_hull_meV_per_atom": 190, "cohesive_energy_eV_per_atom": 5.59, "band_gap_eV": 0.0, "states_at_fermi_level_per_eV_per_atom": 0.5, "unenhanced_sommerfeld_coefficient_mJ_per_K2_per_mol_of_atoms": 1.19, "density_g_per_cm3": 5.11, "volume_Å3_per_atom": 14.53, "magnetic_order": "ferromagnetic", "kind_of_order_is_decided_in_this_method": false, "net_moment_μB_per_formula_unit": 0.41, "formation_energy_with_spin_orbit_eV_per_atom": -2.336, "band_gap_with_spin_orbit_eV": 0.0, "states_at_fermi_level_with_spin_orbit_per_eV_per_atom": 0.52, "dimensions_of_bonding": 3, "is_polar": true, "nearest_neighbours_Å": {"B–O": 1.37, "In–O": 1.99, "Yb–O": 2.33}, "neighbours": {"Yb": "6 O (4 at 2.33 and 2 at 2.34 Å) [distorted YbO₆ trigonal prism; 2 more O at 3.05 Å]", "In": "4 O at 1.99 to 2.16 Å [InO₄, with angles of 91 to 134°]", "B": "3 O (1 at 1.37 and 2 at 1.38 Å)", "O1": "2 In at 1.99 Å (130° apart)", "O2, O3 and O4": "1 B at 1.37 to 1.38 Å, 1 In at 2.08 to 2.16 Å and 1 Yb at 2.33 to 2.34 Å"}, "shortest_distances_of_other_pairs_Å": {"In–In": 3.61, "Yb–In": 3.7}, "lowest_mixture_of_other_formulas": [{"formula": "InBO3", "space_group": "R-3c", "share_of_atoms": 0.417, "formation_energy_eV_per_atom": -2.287, "structure_is_from": "the Materials Project"}, {"formula": "YbBO3", "space_group": "C2/c", "share_of_atoms": 0.417, "formation_energy_eV_per_atom": -3.151, "structure_is_by_analogy": true}, {"formula": "InO", "space_group": "I4/mmm", "share_of_atoms": 0.167, "formation_energy_eV_per_atom": -1.547, "structure_is_from": "Alexandria"}], "energy_above_that_mixture_meV_per_atom": 190}, "notes_on_the_results": {"notes": ["The crystal's relaxation moved far from the starting structure.", "The crystal's relaxation began in space group R32 with 12 atoms in the primitive cell, and didn't keep that symmetry.", "Through its 6 O, Yb shares corners with 6 In and 6 B. Through its 4 O, In shares corners with 3 Yb, 1 In (In–O–In 130°) and 3 B. Through its 3 O, B shares corners with 3 Yb and 3 In.", "The formation energy is relative to fcc Yb, tetragonal In, α-rhombohedral B and O₂ molecules.", "The magnetic order is undecided, since the lowest states are too close to rank with confidence.", "The starting structure's symmetry leaves electrons in a partly filled degenerate level, so strains that split it were tried too, and led to this state.", "Spin–orbit coupling, which the search of orders leaves out, splits an f shell's levels by itself, so the real crystal may gain nothing by distorting.", "With an open 4f shell on Yb, the crystal may really have a gap: in our tests r²SCAN left none in NaYbS₂, to which HSE06 gave 2.2 eV."]}, "run_times": {"relaxation_and_ground_state": ["The learned potential PET-MAD, first guess at the structure, which DFT may not use (12 atoms): 15 s on 4 vCPUs (AMD EPYC).", "r²SCAN single point, 9 runs (12 atoms): from 14 s (108 k-points, light settings) to 41 s (64 k-points, spin-polarised, light settings) on 4 vCPUs (Intel Xeon), summing to 4.3 min.", "r²SCAN single point, 9 runs (spin-polarised): from 13 s (24 atoms, 60 k-points, light settings) to 5.4 min (24 atoms, 270 k-points) on 16 vCPUs (Intel Xeon), summing to 8.4 min.", "r²SCAN relaxation, 3 runs (12 atoms, spin-polarised): from 13 s (242 k-points, 6 steps) to 98 s (192 k-points, 14 steps) on 16 vCPUs, summing to 2.8 min.", "r²SCAN single point (12 atoms, 64 k-points, spin-polarised, light settings): 42 s on 4 vCPUs (Intel Xeon).", "r²SCAN single point (12 atoms, 500 k-points, spin-polarised): 43 s on 16 vCPUs (Intel Xeon).", "r²SCAN single point with band energies (12 atoms, 480 k-points, bands at 392 k-points, spin-polarised): 70 s on 16 vCPUs (Intel Xeon).", "r²SCAN single point with density of states (12 atoms, 108 k-points, 864-point k-mesh for the density of states, spin-polarised): 31 s on 16 vCPUs (Intel Xeon).", "r²SCAN+SOC single point with density of states (12 atoms, 108 k-points, 864-point k-mesh for the density of states): 69 s on 16 vCPUs (AMD EPYC).", "Together these used 4.3 vCPU-hours."]}}